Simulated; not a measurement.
{"formula": "InF2", "space_group": "C2/c", "property": "electronic permittivity and Born charges", "method": {"name": "HSE06 perturbation theory, with the ions held, on the structure from r²SCAN", "program": "dft", "known_error": "In our tests of HSE06 on 19 crystals without moments, the electronic permittivity was typically 2% from the measured one, and at worst 35% too low."}, "notes": ["The indices and the reflectance, at normal incidence, hold well below the gap and above the vibrations, and the polarisability is by Clausius and Mossotti's relation. A single permittivity is a mean over directions, and the single index and the reflectance follow from the mean electronic permittivity. The principal indices are listed lowest first, and the birefringence is their spread.", "Tensors have x along a and y in the plane of a and b, and a Born tensor is that of the atom at its site's listed position, with a row for each direction of the field. An element's sites are numbered in the structure's order.", "The structure's stability wasn't tested in HSE06.", "The remaining notes are on the crystal's structure and ground state.", "The gap of a halide in r²SCAN is typically 25 to 35% too narrow, by our tests."], "caution": "Some of these results are doubtful; see the notes after them.", "values": {"electronic_permittivity": 3.12, "refractive_index": 1.77, "principal_refractive_indices": [1.726, 1.768, 1.802], "birefringence": 0.076, "reflectance_below_the_gap": 0.077, "electronic_polarisability_Å3_per_formula_unit": 4.89, "electronic_permittivity_tensor": [[3.03, 0, -0.1], [0, 3.13, 0], [-0.1, 0, 3.2]], "born_charges_e": [{"site": "In1", "mean": 3.52, "tensor": [[3.84, 0.03, 0.03], [-0.01, 3.36, 0.28], [-0.03, 0.02, 3.37]]}, {"site": "In2", "mean": 1.81, "tensor": [[1.64, 0, -0.12], [0, 2.12, 0], [-0.12, 0, 1.69]]}, {"site": "F1", "mean": -1.4, "tensor": [[-1.59, 0.3, 0.05], [0.36, -1.48, 0.47], [0.05, 0.56, -1.12]]}, {"site": "F2", "mean": -1.27, "tensor": [[-1.15, 0.1, -0.01], [0.12, -1.26, -0.42], [0.02, -0.44, -1.41]]}]}, "structure": {"cell": {"a": 13.382, "b": 5.287, "c": 5.829, "beta": 106.36}, "sites": [["In", "4c", 0.25, 0.25, 0], ["In", "4e", 0, 0.2457, 0.25], ["F", "8f", 0.1045, 0.405, 0.9522], ["F", "8f", 0.2037, 0.0633, 0.6682]], "relaxed_in": "r²SCAN", "starting_structure": "a calculated one from the Alexandria database"}, "ground_state": {"method": "r²SCAN", "program": "dft", "energy_above_hull_meV_per_atom": 0, "magnetic_order": "none"}, "notes_on_the_results": {"notes": ["Where the gap without exact exchange is narrow or closed, as it is here, HSE06's electronic permittivity can be far off."]}, "run_times": {"this_property": ["HSE06 single point (12 atoms, 48 k-points): 15 s on 16 vCPUs (AMD EPYC).", "HSE06 DFPT permittivity and Born charges with their ground state (12 atoms, 48 k-points, further k-points of its own for the field's response): 2.8 min on 16 vCPUs (Intel Xeon).", "Together these used 49 vCPU-minutes."]}}